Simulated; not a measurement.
{"material": "amorphous SiO₂/largely crystalline HfO₂ with an oxide layer of 75% Rb and 25% Ga", "family": "dipole layers between amorphous silica and largely crystalline hafnia", "design": {"dopant": "Ga", "codopant": "Rb", "share": 75}, "added_cations_1e14_per_cm2": {"Ga": 1.81, "Rb": 5.44}, "method": "Learned potentials made this structure. NEP89 quenched the two films, and PET-MAD relaxed them, and then, with every mass set to 25 u, melted the middle of the stack at 5000 K, held it at 3200 K for 4.5 ps, cooled it to 1400 K in 9 ps and then to 100 K, and relaxed it. r²SCAN at 500 eV (PAW, Γ point, dipole correction) then relaxed it for up to 12 steps, towards 0.12 eV/Å. Atoms tagged 0 stayed where the potentials put them, and those tagged 2 moved as one body. The undoped stacks' and crystalline oxides' values were calculated beforehand in the DFT code, with the same PAW files. A threshold shift is the vacuum step of a blank, which is the same stack with a layer of HfO₂, less this stack's.", "check_against_measurements": "This method missed its check: for six elements, differences between mean shifts were 0.32 V off, where 0.25 was allowed and predicting no change gives 0.44. That supports a large change's direction, and not its size. The other quantities are unchecked. No measured shift was compared for Ga. No measured shift was compared for Rb.", "limits": "There is no silicon channel, gate metal or fixed charge, and the layer was put at the interface by hand. The potentials have no explicit long-range electrostatics. PET-MAD's energies favour large dipoles more than r²SCAN's do, so it probably exaggerates differences between layers. The slab's free faces can set its gap. The melt's height is fixed by an assumed volume for each oxide, which the added thickness mostly repeats.", "note": "This is one small glass. Its step scatters from glass to glass by 0.6 to 1.2 V, depending on the layer, so only the mean of many is a prediction. A state's shares are as the DFT code divides it among the atoms, and another division would give other shares.", "zero_of_the_shifts": "The blank only adds HfO₂ to HfO₂, which should shift nothing, yet its vacuum step lies 0.26 ± 0.05 V from that of the stack with no layer, for an unknown cause. So the zero of these shifts is unsure by about that much, and those from the blank were mostly more negative than the measured ones.", "threshold_shift_of_all_cells_V": {"mean": -1.394, "standard_error": 0.114, "cells": 125, "mean_from_the_stack_with_no_layer": -1.127}, "r2SCAN": {"vacuum_step_hafnia_less_silica_eV": -1.796, "slab_gap_eV": 3.133, "highest_filled_state_shares": {"O": 0.93, "Si": 0.05, "Hf": 0.0, "Ga": 0.0, "Rb": 0.01}, "lowest_empty_state_shares": {"O": 0.4, "Si": 0.0, "Hf": 0.59, "Ga": 0.0, "Rb": 0.0}, "threshold_shift_V": 0.005, "largest_force_left_eV_per_angstrom": 0.077, "dopants": {"Ga": {"effective_coordination_number": 3.58, "oxygen_bond_angstrom": 1.825, "share_of_its_oxygens_on_Si": 0.25, "share_of_its_oxygens_on_Hf": 0.75}, "Rb": {"effective_coordination_number": 6.37, "oxygen_bond_angstrom": 2.962, "share_of_its_oxygens_on_Si": 0.72, "share_of_its_oxygens_on_Hf": 0.28}}, "Si_O_Si_bridges": 45, "oxygens_on_one_Si": 6, "O_O_bonds": 0}, "structure_from_the_learned_potentials": {"cell_angstrom": [10.5, 10.5, 29.0], "elements": "O O Si O Si O Si O O O O Si O Si O O Si O O O O O O Si O O O O Si O O O Si Si Si O O Si O O Si O Si O O Si Si O O Si O Si Si O Si Si O O O O O O O O O O O Si O O Si Si Hf O O Hf O Hf Hf O O O O O O Hf O Hf O O O O O Hf Hf O Hf Hf O O Hf Hf O O Hf Hf Hf O O Hf O Hf O O O O O O Hf Hf O O O Hf O Hf O O O O O O O O O O O O Hf O O O Hf Hf O O O Ga O O Rb O Rb Rb Rb Rb Ga Rb", "tags": "11100011000100101010111111001111011110100100110001010000101110011011010122222211221222221121222212211121121121211122221212121121112111112112112111111111111111", "positions_angstrom": [[8.058, 1.506, 12.397], [3.264, 5.216, 10.02], [4.421, 5.713, 11.066], [10.055, 2.446, 8.923], [4.059, 4.326, 5.973], [10.076, 6.903, 7.765], [1.129, 7.63, 11.342], [5.435, 1.854, 12.421], [9.13, 8.247, 5.886], [6.52, 6.773, 7.728], [8.006, 0.011, 5.818], [4.356, 8.754, 10.585], [5.602, 4.932, 5.907], [1.937, 6.441, 5.665], [1.283, 7.372, 9.71], [5.473, 0.71, 6.555], [7.766, 5.463, 13.419], [7.048, 4.171, 7.96], [7.743, 6.616, 12.175], [9.766, 10.467, 7.671], [9.052, 0.43, 10.181], [5.695, 8.338, 9.853], [3.438, 9.481, 9.438], [2.961, 0.534, 9.281], [4.802, 3.261, 9.142], [10.004, 7.757, 11.492], [3.003, 5.303, 5.127], [2.064, 6.485, 7.29], [8.984, 0.283, 11.791], [7.114, 3.948, 12.966], [1.981, 3.244, 9.107], [5.839, 5.418, 10.151], [3.913, 1.186, 6.399], [8.416, 7.872, 11.376], [6.202, 3.997, 9.413], [4.672, 9.808, 11.81], [1.589, 6.608, 12.426], [9.46, 9.825, 6.181], [7.042, 3.067, 10.479], [7.665, 1.368, 8.012], [1.809, 9.397, 5.922], [8.079, 7.719, 9.769], [6.841, 5.403, 6.904], [6.835, 9.361, 7.931], [8.147, 9.367, 12.022], [0.882, 2.348, 9.912], [6.793, 7.977, 8.787], [0.389, 10.054, 5.397], [3.007, 0.001, 5.69], [4.226, 0.882, 11.859], [3.948, 2.685, 5.681], [3.36, 4.024, 8.957], [1.074, 7.456, 8.125], [0.328, 6.162, 5.36], [9.141, 1.09, 8.687], [9.542, 6.713, 6.238], [1.854, 9.563, 14.189], [3.537, 4.511, 7.454], [1.437, 0.795, 9.744], [3.902, 1.316, 10.357], [4.43, 5.021, 12.463], [3.166, 1.264, 7.845], [1.465, 8.93, 7.485], [0.506, 2.85, 11.333], [3.992, 7.322, 11.219], [2.218, 7.992, 5.16], [10.446, 0.23, 12.595], [6.895, 2.626, 12.053], [8.254, 5.712, 6.125], [1.771, 9.139, 11.608], [6.946, 0.243, 7.061], [1.544, 10.262, 12.748], [9.752, 8.82, 23.436], [2.748, 2.322, 21.867], [7.997, 4.726, 23.862], [8.001, 0.912, 22.347], [9.747, 2.325, 21.864], [4.499, 0.912, 22.35], [4.215, 5.302, 18.307], [7.974, 1.139, 20.246], [2.749, 7.57, 21.85], [1.0, 9.964, 23.868], [7.96, 8.933, 20.061], [8.003, 9.969, 23.868], [9.751, 5.043, 22.048], [6.251, 8.821, 23.44], [6.249, 10.297, 22.058], [1.002, 6.158, 22.33], [7.522, 4.349, 16.757], [9.921, 3.949, 18.175], [4.497, 9.968, 23.873], [9.831, 6.463, 18.193], [9.755, 7.571, 21.848], [2.751, 3.576, 23.449], [6.25, 3.579, 23.444], [7.998, 2.283, 23.82], [2.78, 2.569, 19.713], [9.749, 3.577, 23.446], [9.752, 10.297, 22.052], [4.606, 5.129, 16.366], [4.467, 10.394, 18.288], [8.222, 5.16, 18.432], [4.502, 2.281, 23.824], [7.882, 3.642, 19.709], [6.232, 7.764, 19.651], [1.0, 0.911, 22.346], [9.766, 2.556, 19.734], [0.954, 8.972, 19.937], [1.0, 7.522, 23.806], [9.735, 7.854, 19.724], [1.001, 4.72, 23.864], [0.991, 5.158, 18.707], [4.717, 3.682, 19.458], [4.491, 8.951, 19.808], [6.25, 5.044, 22.042], [8.003, 7.528, 23.802], [6.246, 2.323, 21.863], [2.752, 5.041, 22.05], [2.704, 7.93, 19.696], [8.001, 6.161, 22.328], [4.183, 10.477, 16.213], [4.502, 4.725, 23.864], [7.996, 6.419, 20.134], [2.75, 8.819, 23.438], [0.964, 1.219, 20.135], [7.972, 10.356, 18.634], [0.996, 2.278, 23.821], [4.498, 6.439, 20.089], [2.579, 6.526, 18.207], [6.328, 9.183, 18.115], [6.252, 7.574, 21.85], [2.649, 9.243, 18.069], [0.973, 6.457, 20.239], [2.799, 1.23, 18.303], [9.588, 1.231, 18.255], [1.015, 3.715, 20.121], [4.504, 7.527, 23.802], [2.597, 4.004, 18.174], [6.23, 2.396, 19.784], [2.75, 10.295, 22.055], [9.217, 5.186, 13.955], [4.524, 1.182, 20.195], [4.501, 6.16, 22.329], [0.908, 10.482, 18.415], [9.64, 9.232, 18.16], [6.282, 1.227, 18.16], [6.745, 6.186, 14.504], [6.34, 5.565, 16.133], [6.308, 6.297, 18.078], [0.948, 0.375, 16.442], [9.469, 2.72, 15.427], [2.775, 0.926, 12.68], [10.268, 7.562, 14.721], [9.587, 4.996, 10.171], [5.106, 2.533, 15.305], [3.968, 7.251, 14.02], [2.471, 10.29, 15.765], [1.876, 4.118, 13.125]]}, "structure_after_r2SCAN": {"cell_angstrom": [10.5, 10.5, 29.0], "elements": "O O Si O Si O Si O O O O Si O Si O O Si O O O O O O Si O O O O Si O O O Si Si Si O O Si O O Si O Si O O Si Si O O Si O Si Si O Si Si O O O O O O O O O O O Si O O Si Si Hf O O Hf O Hf Hf O O O O O O Hf O Hf O O O O O Hf Hf O Hf Hf O O Hf Hf O O Hf Hf Hf O O Hf O Hf O O O O O O Hf Hf O O O Hf O Hf O O O O O O O O O O O O Hf O O O Hf Hf O O O Ga O O Rb O Rb Rb Rb Rb Ga Rb", "tags": "11100011000100101010111111001111011110100100110001010000101110011011010122222211221222221121222212211121121121211122221212121121112111112112112111111111111111", "positions_angstrom": [[7.972, 1.488, 12.375], [3.237, 5.145, 10.036], [4.394, 5.696, 11.045], [10.055, 2.446, 8.923], [4.059, 4.326, 5.973], [10.076, 6.903, 7.765], [1.079, 7.613, 11.319], [5.357, 1.833, 12.393], [9.13, 8.247, 5.886], [6.52, 6.773, 7.728], [8.006, 0.011, 5.818], [4.344, 8.74, 10.544], [5.602, 4.932, 5.907], [1.937, 6.441, 5.665], [1.255, 7.346, 9.702], [5.473, 0.71, 6.555], [7.583, 5.495, 13.383], [7.048, 4.171, 7.96], [7.696, 6.594, 12.109], [9.766, 10.467, 7.671], [8.991, 0.415, 10.159], [5.729, 8.365, 9.883], [3.443, 9.476, 9.395], [2.931, 0.519, 9.262], [4.794, 3.22, 9.114], [9.961, 7.769, 11.499], [3.003, 5.303, 5.127], [2.064, 6.485, 7.29], [8.893, 0.265, 11.756], [7.033, 3.933, 12.942], [1.968, 3.213, 9.063], [5.801, 5.398, 10.122], [3.913, 1.186, 6.399], [8.378, 7.862, 11.343], [6.18, 3.982, 9.388], [4.609, 9.778, 11.797], [1.542, 6.562, 12.365], [9.46, 9.825, 6.181], [7.003, 3.047, 10.462], [7.665, 1.368, 8.012], [1.809, 9.397, 5.922], [8.092, 7.705, 9.736], [6.841, 5.403, 6.904], [6.835, 9.361, 7.931], [8.069, 9.347, 12.0], [0.886, 2.339, 9.903], [6.793, 7.977, 8.787], [0.389, 10.054, 5.397], [3.007, 0.001, 5.69], [4.14, 0.842, 11.86], [3.948, 2.685, 5.681], [3.352, 3.986, 8.943], [1.074, 7.456, 8.125], [0.328, 6.162, 5.36], [9.141, 1.09, 8.687], [9.542, 6.713, 6.238], [1.589, 9.432, 14.088], [3.537, 4.511, 7.454], [1.404, 0.773, 9.718], [3.832, 1.308, 10.368], [4.432, 5.058, 12.466], [3.166, 1.264, 7.845], [1.465, 8.93, 7.485], [0.55, 2.845, 11.334], [3.948, 7.302, 11.122], [2.218, 7.992, 5.16], [10.356, 0.234, 12.522], [6.811, 2.611, 12.023], [8.254, 5.712, 6.125], [1.72, 9.126, 11.536], [6.946, 0.243, 7.061], [1.428, 10.223, 12.684], [9.012, 8.937, 22.997], [2.008, 2.44, 21.428], [7.257, 4.844, 23.424], [7.26, 1.029, 21.908], [9.006, 2.442, 21.425], [3.759, 1.029, 21.912], [3.48, 5.385, 17.838], [7.254, 1.253, 19.815], [2.008, 7.687, 21.412], [0.26, 10.081, 23.429], [7.241, 9.035, 19.645], [7.263, 10.086, 23.429], [9.01, 5.16, 21.609], [5.51, 8.938, 23.001], [5.508, 10.414, 21.619], [0.262, 6.275, 21.892], [6.664, 4.26, 16.489], [9.182, 4.035, 17.761], [3.756, 10.085, 23.434], [9.093, 6.552, 17.764], [9.015, 7.688, 21.409], [2.01, 3.693, 23.01], [5.509, 3.696, 23.005], [7.258, 2.4, 23.381], [2.052, 2.675, 19.282], [9.008, 3.694, 23.007], [9.011, 10.414, 21.613], [3.901, 5.22, 15.906], [3.83, 10.528, 17.948], [7.486, 5.232, 18.012], [3.761, 2.398, 23.385], [7.17, 3.771, 19.347], [5.505, 7.842, 19.222], [0.26, 1.028, 21.907], [9.039, 2.66, 19.314], [0.252, 9.074, 19.457], [0.26, 7.639, 23.367], [9.008, 7.945, 19.279], [0.26, 4.838, 23.425], [0.254, 5.245, 18.264], [3.993, 3.78, 18.992], [3.737, 9.039, 19.394], [5.51, 5.161, 21.604], [7.263, 7.645, 23.363], [5.505, 2.44, 21.424], [2.012, 5.158, 21.611], [1.978, 8.008, 19.226], [7.26, 6.278, 21.89], [3.636, 10.664, 15.953], [3.761, 4.842, 23.425], [7.262, 6.525, 19.699], [2.01, 8.936, 22.999], [0.209, 1.335, 19.718], [7.25, 10.444, 18.225], [0.256, 2.395, 23.382], [3.75, 6.529, 19.632], [1.846, 6.605, 17.743], [5.609, 9.266, 17.726], [5.512, 7.691, 21.411], [1.944, 9.288, 17.514], [0.248, 6.564, 19.792], [2.051, 1.273, 17.952], [8.869, 1.32, 17.833], [0.288, 3.83, 19.692], [3.763, 7.644, 23.363], [1.861, 4.081, 17.728], [5.526, 2.54, 19.362], [2.01, 10.412, 21.616], [8.968, 5.279, 14.094], [3.82, 1.316, 19.777], [3.76, 6.277, 21.89], [0.138, 10.6, 17.986], [8.901, 9.315, 17.72], [5.586, 1.323, 17.773], [6.458, 6.272, 14.318], [5.66, 5.574, 15.737], [5.584, 6.383, 17.66], [0.302, 0.443, 16.035], [9.12, 2.681, 15.069], [2.696, 0.849, 12.689], [9.816, 7.776, 14.735], [9.615, 4.987, 10.211], [4.781, 2.484, 15.112], [3.706, 7.476, 13.854], [1.914, 10.21, 15.698], [1.921, 4.137, 13.18]]}, "run_times": ["melt and quench of 2 cells with the learned potential PET-MAD, 64 runs (158 atoms): 2,617 to 5,335 s each on 4 vCPUs (AMD EPYC, Intel Xeon).", "r²SCAN relaxation, 125 runs (158 atoms): 124 to 1,173 s each on 16 vCPUs (AMD EPYC, Intel Xeon).", "HSE06 single point, 4 runs (158 atoms): 615 to 832 s each on 16 vCPUs (Intel Xeon)."]}